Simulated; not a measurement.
{"fragment": "AlCl3", "formula": "AlCl3", "covered_by": "Me-amd*, 4 in the cell, or 2.5 a nm²", "abbreviations": {"Me-amd": "N,N'-dimethylacetamidinate, C4H9N2"}, "face": "RuAl(100)", "about": "Part of a network of reactions for the thermal atomic layer deposition of RuAl on itself. The slab was cut from the crystal at rev-vdW-DF2's lattice (a = 2.993 Å), and is 8.8 Å thick, with its lowest 57% of atoms held and Al outermost. In rev-vdW-DF2 it had the lowest surface energy of 8 endings of 5 low-index faces that aren't polar, each in its smallest cell, at chemical potentials midway between those of the film's equilibria with its two neighbouring solids. In rev-vdW-DF2's tests of this slab with Cl, CO and an adatom, a finer k-mesh than the energies' moved an energy of adsorption by up to 0.02 eV (0.9%), a wider cell (where the site was the same) by 0.02 eV (0.9%), and more held layers by 0.02 eV (1.2%), where the percentages are of those energies' mean size.", "method": "Plane-wave PAW DFT in our DFT code. rev-vdW-DF2 made the structures and vibrations, from starts that learned potentials proposed, and r²SCAN+rVV10, optB88-vdW and RPBE are single points on those structures. optB88-vdW is close kin to rev-vdW-DF2, so their agreement shows little. RPBE has no dispersion, so it binds large fragments too weakly, to the slab and to each other. A star marks what is adsorbed. Energies are electronic, with no zero-point energy unless they say so. PET-MAD ran with D3 dispersion. The slab is Al72Ru54, with its lowest 72 atoms held, in a cell of 1.61 nm² by 27.5 Å, with a dipole correction. Its k-mesh is 2×2 shifted for structures and 3×3 for energies, which are extrapolated from a Gaussian smearing of 0.2 eV. Each energy had a search for lower electronic states. rev-vdW-DF2's also tested for a magnet, and the other methods have spin only where it found one. In a bond or a structure the slab's atoms are marked (s) and the layer's (l), and z is from the slab's highest atom under the layer alone. Atoms count as bonded within 1.22 times the sum of their covalent radii plus 0.1 Å, and hollows of different stacking aren't told apart. Wavenumbers are with the slab held still, so by the reduced mass the stretch of a bond to one of its atoms is too low, by up to about half where that atom is much the lighter. The layer is held still too, so the stretch of a heavy atom's bond to one of its light atoms can be several times too low. The layer's copies are spectators, and whatever the equation names is added to them. Every structure has that same count, which stay whole on the slab but are arranged anew, and its energy is taken against the layer alone, as its own search arranged it, which needn't be the lowest way. What is added can squeeze the spectators into the rest of a small cell, which can cost more than on a wide face at this coverage. Only a metal atom that is added, bare or in a complex, may bond to spectators, and not if one of its ligands is their like. Any other bond to one counts as another species, and so as another step. Whether such a layer would form, or last at a process's temperature, isn't tested here.", "the_layer_alone_in_rev-vdW-DF2": {"copies_by_their_bonds": {"N to 1 Al (×2)": 4}}, "known_errors": ["Against 9 binding energies of H, O and small molecules on Ru, Rh and Ir, derived from measurements, the mean absolute error was 0.33 eV (29% of the mean size) in rev-vdW-DF2, 0.49 (43%) in r²SCAN+rVV10, 0.33 (29%) in optB88-vdW and 0.29 (25%) in RPBE. In rev-vdW-DF2, all of them were too strong. RPBE's error is mostly that of NH₃ and two alkanes, which it binds too weakly or not at all. In rev-vdW-DF2, 7 differences between them of over 0.2 eV (0.61 on average) were 25% off, and 100% had the right sign. So rev-vdW-DF2 missed our pass mark (0.2 eV and 25%, with differences under 50% off and 85% right in sign). Trends between faces are barely tested. No measured case had a halogen, a precursor or a large ligand, or was on Mo or a compound.", "In all 26 whole reactions that were checked against tabulated enthalpies (of metal halides, carbonyls and RuO₄), all four methods put the way from the gaseous precursor to the film too far uphill, by a mean 1.6 to 1.9 eV a molecule (47% to 57% of the mean size). Their spread doesn't show this error, and how it's shared among the steps is unknown.", "That check is of clean faces. Among spectators only two values were checked, water's binding among O on Ru and CO's barrier to burning among O on Rh (with 0.44 of a layer, against the measured 0.5), and the mean absolute error was 0.18 eV (20% of the mean size) in rev-vdW-DF2, 0.33 (37%) in r²SCAN+rVV10, 0.18 (21%) in optB88-vdW and 0.27 (30%) in RPBE. These are too few for a pass.", "A lower arrangement may exist. A fragment that is no step's reactant has seldom had such a start.", "Of 161 random states and tops on covered faces, a search twice as long from another seed found one lower by over 0.1 eV for 29 (18%), by 1.12 eV at most, and only a higher one for 25. It found one for 1 of the 2 that had none.", "In 14 random cases with no spin in the narrower cells, VASP's r²SCAN+rVV10 gave the saddles' heights over their two ends within 0.008 eV of this program's on average (1.0% of their mean size), and 0.04 eV at worst."], "search": "The learned potential PET-MAD relaxed 56 starts, and then 32 changes to the lowest. The starts brought the free molecule down onto the layer or into a hole in it, or took its poses from the clean face, so a lower form may lie behind a barrier. Another learned potential relaxed the lowest again. DFT relaxed 5 of the proposed structures.", "reaction": "AlCl3(g) → AlCl3*", "its_energy_eV": {"covered": {"rev-vdW-DF2": -2.39, "r²SCAN+rVV10": -2.59, "optB88-vdW": -2.52, "RPBE": -0.47, "range": "2.12 eV, 106% of their mean size (0.20 eV without RPBE)", "signs": "agree"}, "clean": {"rev-vdW-DF2": -2.54, "r²SCAN+rVV10": -2.66, "optB88-vdW": -2.57, "RPBE": -1.67}}, "rise_from_the_clean_face_eV": {"rev-vdW-DF2": 0.15, "r²SCAN+rVV10": 0.07, "optB88-vdW": 0.05, "RPBE": 1.2, "range": "1.15 eV, 313% of their mean size (0.10 eV without RPBE)", "signs": "agree"}, "entrance": "PET-MAD pressed the molecule through the layer onto the slab and lifted it off in several ways, and DFT relaxed only the highest point of the lowest one or two, with the height of its centre held and springs that keep its bonds from stretching far, which can raise it. A point whose layer then moved by over 0.8 Å is passed over, so the easiest way in may be lower. It lay 4.6 Å from the slab, and at -0.52 eV against the free molecule in rev-vdW-DF2. So no clear barrier over the gas was seen, but the potential may hide one further in. The layer moved by up to 0.7 Å in that relaxation, so a point further in may lie higher.", "in_rev-vdW-DF2": {"bonded": "Al to 4 Al and 1 Ru; Cl to 1 Al (×2)", "bonded_on_the_clean_face": "Al to 4 Al and 1 Ru; Cl to 1 Al (×3)", "bonds_to_the_slab_Å": {"Al1–Ru(s)": [2.46], "Al1–Al(s)": [2.75, 2.78, 2.95, 2.98], "Cl3–Al(s)": [2.47], "Cl4–Al(s)": [2.42]}, "own_bonds_Å": {"Al1–Cl2": 2.19, "Al1–Cl3": 2.29, "Al1–Cl4": 2.33}, "bader_charge_e": -0.52, "bader_charges_e": {"Al1": 2.06, "Cl2": -0.82, "Cl3": -0.88, "Cl4": -0.88}, "work_function_eV": {"the_layer_alone": 2.05, "with_it": 2.67}, "wavenumbers_cm-1": "66 96 100 125 155 168 177 181 235 325 357 457", "to_the_nearest_spectators_Å": ["Cl3–H(l) 2.55", "Cl4–H(l) 2.61", "Cl3–H(l) 2.75"], "structure_Å": "Al1 0.00 0.00 1.58; Cl2 1.19 0.88 3.19; Cl3 -2.11 0.31 2.42; Cl4 -0.03 -2.19 2.36; Ru(s) 0.07 0.12 -0.87; Al(s) 0.09 2.42 -0.16; Al(s) -2.24 0.17 -0.04; Al(s) 0.10 -2.21 -0.06; Al(s) 2.37 0.18 -0.16; H(l) -4.60 0.80 2.11; H(l) 0.31 -4.64 3.19; H(l) -2.23 2.92 3.28"}, "notes": ["Some of the clean face's values are from a cell of another width."], "run_times": ["a search for a fragment's layers with the learned potential PET-MAD (246 atoms): 6,100 s on 16 vCPUs (AMD EPYC).", "anneals by molecular dynamics, and relaxations with a learned potential, and not DFT (186 atoms): 142 s on one shared H100.", "relaxations with a learned potential, and not DFT, 2 runs (186 to 190 atoms): 2 to 4 s each on one shared H100.", "rev-vdW-DF2 relaxation of a slab in our DFT code, 10 runs (186 to 190 atoms): 238 to 1,522 s each on 16 vCPUs (AMD EPYC, Intel Xeon).", "rev-vdW-DF2 single point on a slab in our DFT code, with a search for lower electronic states, 6 runs (186 to 190 atoms): 67 to 2,316 s each on 16 vCPUs (AMD EPYC, Intel Xeon).", "a search for a fragment's poses with the learned potential PET-MAD (130 atoms): 693 s on 16 vCPUs (AMD EPYC).", "a search for a fragment's poses among spectators with the learned potential PET-MAD (190 atoms): 3,102 s on 16 vCPUs (Intel Xeon).", "r²SCAN+rVV10 single point on a slab in our DFT code, with a search for lower electronic states, 3 runs (186 to 190 atoms): 220 to 438 s each on 16 vCPUs (AMD EPYC, Intel Xeon).", "optB88-vdW single point on a slab in our DFT code, with a search for lower electronic states, 3 runs (186 to 190 atoms): 90 to 398 s each on 16 vCPUs (AMD EPYC, Intel Xeon).", "RPBE single point on a slab in our DFT code, with a search for lower electronic states, 3 runs (186 to 190 atoms): 90 to 143 s each on 16 vCPUs (AMD EPYC, Intel Xeon).", "rev-vdW-DF2 force constants of an adsorbate by finite differences in our DFT code (190 atoms): 664 s on 16 vCPUs (AMD EPYC).", "rev-vdW-DF2 relaxation with a molecule's height held in our DFT code, with the learned potential PET-MAD choosing the steps, 2 runs (190 atoms): 375 to 529 s each on 16 vCPUs (AMD EPYC).", "r²SCAN+rVV10 single point on a slab in our DFT code, with a search for lower electronic states (190 atoms): 530 s on 32 vCPUs (Intel Xeon).", "optB88-vdW single point on a slab in our DFT code, with a search for lower electronic states (190 atoms): 258 s on 32 vCPUs (AMD EPYC).", "RPBE single point on a slab in our DFT code, with a search for lower electronic states (190 atoms): 614 s on 32 vCPUs (Intel Xeon)."]}